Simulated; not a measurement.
{"material": "monolayer phosphorene on Sb(01-12)", "family": "contacts to monolayer semiconductors", "design": {"channel": "phosphorene", "contact": "Sb", "face": "(01-12)"}, "system": "monolayer phosphorene on Sb(01-12)", "channel": "phosphorene", "contact": "Sb", "contact_structure": "arsenic type", "contact_face": "(01-12)", "method": "One unstrained sheet on a slab of the contact, relaxed in r²SCAN+rVV10 by our DFT code, with 0.1 eV of Gaussian smearing, from a structure that the learned potential PET-MAD had chosen and relaxed. The free sheet's HSE06 band edges, with spin–orbit shifts from r²SCAN in VASP, are placed by the electrostatic potential at the sheet's innermost atoms. The values are the cells' weighted mean.", "check_against_measurements": {"summary": "Against published spectra of 18 monolayers on clean conductors (such as those of Bruix et al.), hole barriers were 0.20 eV off (root mean square, and 0.64 at worst), and the change from one channel to another 0.13 eV off, while three monolayer transistors' electron barriers (Xing et al. and Liu et al.) were 0.16 to 0.63 eV under the calculated ones. The change from one contact to another is much less sure: in those spectra it was 0.23 eV off, no better than predicting no change (0.20), and in devices, mostly of thicker flakes that were calculated as one sheet, it was 0.34 eV off against 0.42, a gain that rests on one laboratory's series, with only 5 of 14 large calculated changes measured at half their size or more. One more measured contact gave no result, as its relaxation didn't settle. A later comparison, with one spectrum each of MoSSe, WSSe, PtTe₂, phosphorene, arsenene and PbI₂ (such as that of Sakano et al.), was worse: their hole barriers were 0.38 eV off (0.73 for phosphorene), and a change of channel 0.41 eV, against 0.73 for predicting none. Beyond those, only the dichalcogenides of Mo and W, PtSe₂, InSe and GaSe were compared. The other properties, the metallic compounds and most of the other contacts weren't.", "properties": {"electron barrier": {"bar": "missed, with an error of 0.23 eV in a change of contact in spectra, against 0.20 for predicting no change, though it met the bar in devices and, over all the spectra, for a change of channel", "least_change_taken_as_resolved": "0.45 eV"}, "hole barrier": {"bar": "missed, with an error of 0.23 eV in a change of contact in spectra, against 0.20 for predicting no change, though it met the bar in devices and, over all the spectra, for a change of channel", "least_change_taken_as_resolved": "0.45 eV"}}, "failed": {"a barrier's change between two contacts, against spectra": "an error in a change of 0.23 eV, against a bar of 0.40 and 0.20 for predicting no change, though it beat that against devices"}}, "limits": "This is an ideal, clean and static contact to an undoped sheet, unlike a metal that is evaporated straight onto one. The free sheet's edges are moved rigidly, which leaves out the contact's screening of the gap and the mixing of their states. Barriers read from transistors can be far lower. Only pure Fe, Co and Ni have spin, and no charge density wave is looked for, though a contact's free top layer can relax into one. The sheet can shift one thin slab's work function by up to about 0.3 eV.", "definitions": "The electron barrier is the sheet's conduction edge less the Fermi level, and the hole barrier the Fermi level less its valence edge. The spacing is between the two facing planes of atoms. The work of separation parts the two without letting either relax.", "free_sheet": {"structure": "black phosphorus", "lattice_A": [3.287, 4.587], "ionisation_energy_eV": 5.432, "electron_affinity_eV": 3.915}, "values": {"electron_barrier_eV": 0.51, "hole_barrier_eV": 1.007, "work_function_of_slab_underside_eV": 4.3, "vacuum_level_change_on_adding_sheet_eV": 0.209, "rigid_work_of_separation_J_per_m2": 0.412, "spacing_between_outer_planes_A": 3.345}, "cells": [{"contact_thickness": "8 planes", "contact_strains": [0.0127, 0.0122], "area_A2": 60.3, "weight": 0.5, "values": {"electron_barrier_eV": 0.514, "hole_barrier_eV": 1.003, "work_function_of_slab_underside_eV": 4.271, "vacuum_level_change_on_adding_sheet_eV": 0.252, "rigid_work_of_separation_J_per_m2": 0.421, "spacing_between_outer_planes_A": 3.351}, "largest_force_eV_per_A": 0.014, "structure_from_learned_potential": {"cell_A": [[0.0, 4.587, 0.0], [-13.147, 0.0, 0.0], [0.0, 0.0, 28.678]], "symbols": ["P", "P", "P", "P", "P", "P", "P", "P", "P", "P", "P", "P", "P", "P", "P", "P", "Sb", "Sb", "Sb", "Sb", "Sb", "Sb", "Sb", "Sb", "Sb", "Sb", "Sb", "Sb", "Sb", "Sb", "Sb", "Sb", "Sb", "Sb", "Sb", "Sb", "Sb", "Sb", "Sb", "Sb"], "positions_A": [[-10.382, 3.003, 21.666], [-8.733, 4.457, 21.678], [-8.73, 5.282, 19.586], [-10.364, 6.766, 19.574], [-7.082, 3.004, 21.674], [-5.433, 4.459, 21.631], [-5.462, 5.283, 19.542], [-7.096, 6.766, 19.581], [-3.791, 2.996, 21.583], [-2.157, 4.464, 21.553], [-2.16, 5.294, 19.465], [-3.818, 6.756, 19.493], [-0.523, 2.996, 21.576], [1.117, 4.459, 21.62], [1.145, 5.284, 19.532], [-0.5, 6.755, 19.486], [0.009, 0.163, 16.148], [-4.387, 0.163, 16.148], [-8.762, 0.174, 16.156], [-2.19, 2.828, 16.159], [-6.579, 2.818, 16.166], [-10.946, 2.819, 16.165], [-10.956, 2.495, 13.298], [-2.191, 2.495, 13.298], [-6.573, 2.495, 13.298], [0.0, 0.522, 13.281], [-4.382, 0.522, 13.281], [-8.764, 0.522, 13.281], [-8.764, 0.403, 9.854], [0.0, 0.403, 9.854], [-4.382, 0.403, 9.854], [-10.956, 3.016, 9.86], [-2.191, 3.016, 9.86], [-6.573, 3.016, 9.86], [-6.573, 2.898, 7.016], [-10.956, 2.898, 7.016], [-2.191, 2.898, 7.016], [-8.764, 0.925, 7.0], [0.0, 0.925, 7.0], [-4.382, 0.925, 7.0]]}, "structure_after_dft": {"cell_A": [[0.0, 4.587, 0.0], [-13.147, 0.0, 0.0], [0.0, 0.0, 28.678]], "symbols": ["P", "P", "P", "P", "P", "P", "P", "P", "P", "P", "P", "P", "P", "P", "P", "P", "Sb", "Sb", "Sb", "Sb", "Sb", "Sb", "Sb", "Sb", "Sb", "Sb", "Sb", "Sb", "Sb", "Sb", "Sb", "Sb", "Sb", "Sb", "Sb", "Sb", "Sb", "Sb", "Sb", "Sb"], "positions_A": [[-10.37, 3.002, 21.652], [-8.725, 4.465, 21.666], [-8.724, 5.279, 19.537], [-10.359, 6.773, 19.532], [-7.08, 3.002, 21.656], [-5.434, 4.467, 21.629], [-5.451, 5.283, 19.516], [-7.089, 6.774, 19.534], [-3.79, 2.999, 21.593], [-2.151, 4.474, 21.575], [-2.153, 5.292, 19.469], [-3.807, 6.768, 19.485], [-0.513, 2.999, 21.588], [1.131, 4.467, 21.622], [1.149, 5.284, 19.511], [-0.497, 6.768, 19.481], [0.001, 0.159, 16.151], [-4.384, 0.159, 16.152], [-8.764, 0.168, 16.169], [-2.191, 2.854, 16.165], [-6.574, 2.847, 16.177], [-10.954, 2.848, 16.176], [-10.956, 2.495, 13.274], [-2.191, 2.495, 13.274], [-6.573, 2.495, 13.274], [0.0, 0.522, 13.24], [-4.382, 0.522, 13.24], [-8.764, 0.522, 13.24], [-8.764, 0.403, 9.935], [0.0, 0.403, 9.935], [-4.382, 0.403, 9.935], [-10.956, 3.016, 9.955], [-2.191, 3.016, 9.955], [-6.573, 3.016, 9.955], [-6.573, 2.898, 7.075], [-10.956, 2.898, 7.075], [-2.191, 2.898, 7.075], [-8.764, 0.925, 7.033], [0.0, 0.925, 7.033], [-4.382, 0.925, 7.033]]}}, {"contact_thickness": "10 planes", "contact_strains": [0.0127, 0.0122], "area_A2": 60.3, "weight": 0.5, "values": {"electron_barrier_eV": 0.506, "hole_barrier_eV": 1.011, "work_function_of_slab_underside_eV": 4.328, "vacuum_level_change_on_adding_sheet_eV": 0.166, "rigid_work_of_separation_J_per_m2": 0.403, "spacing_between_outer_planes_A": 3.339}, "largest_force_eV_per_A": 0.009, "structure_from_learned_potential": {"cell_A": [[0.0, 4.587, 0.0], [-13.147, 0.0, 0.0], [0.0, 0.0, 31.613]], "symbols": ["P", "P", "P", "P", "P", "P", "P", "P", "P", "P", "P", "P", "P", "P", "P", "P", "Sb", "Sb", "Sb", "Sb", "Sb", "Sb", "Sb", "Sb", "Sb", "Sb", "Sb", "Sb", "Sb", "Sb", "Sb", "Sb", "Sb", "Sb", "Sb", "Sb", "Sb", "Sb", "Sb", "Sb", "Sb", "Sb", "Sb", "Sb", "Sb", "Sb"], "positions_A": [[-14.893, 2.9, 24.609], [-13.251, 4.354, 24.613], [-13.249, 5.182, 22.508], [-14.895, 6.662, 22.507], [-11.605, 2.902, 24.606], [-9.96, 4.361, 24.583], [-9.969, 5.186, 22.49], [-11.608, 6.666, 22.506], [-8.316, 2.902, 24.554], [-6.678, 4.368, 24.542], [-6.675, 5.197, 22.451], [-8.327, 6.662, 22.462], [-5.04, 2.901, 24.568], [-3.392, 4.357, 24.597], [-3.39, 5.182, 22.502], [-5.025, 6.664, 22.474], [0.002, 0.156, 19.22], [-4.363, 0.149, 19.203], [-8.772, 0.145, 19.2], [-2.177, 2.824, 19.191], [-6.568, 2.844, 19.177], [-10.962, 2.828, 19.187], [-10.956, 2.495, 16.245], [-2.191, 2.495, 16.245], [-6.573, 2.495, 16.245], [0.0, 0.522, 16.24], [-4.382, 0.522, 16.24], [-8.764, 0.522, 16.24], [-8.764, 0.403, 13.141], [0.0, 0.403, 13.141], [-4.382, 0.403, 13.141], [-10.956, 3.016, 13.098], [-2.191, 3.016, 13.098], [-6.573, 3.016, 13.098], [-6.573, 2.898, 9.938], [-10.956, 2.898, 9.938], [-2.191, 2.898, 9.938], [-8.764, 0.925, 9.94], [0.0, 0.925, 9.94], [-4.382, 0.925, 9.94], [-4.382, 0.806, 7.036], [-8.764, 0.806, 7.036], [-13.147, 0.806, 7.036], [-6.573, 3.419, 7.0], [-10.956, 3.419, 7.0], [-2.191, 3.419, 7.0]]}, "structure_after_dft": {"cell_A": [[0.0, 4.587, 0.0], [-13.147, 0.0, 0.0], [0.0, 0.0, 31.613]], "symbols": ["P", "P", "P", "P", "P", "P", "P", "P", "P", "P", "P", "P", "P", "P", "P", "P", "Sb", "Sb", "Sb", "Sb", "Sb", "Sb", "Sb", "Sb", "Sb", "Sb", "Sb", "Sb", "Sb", "Sb", "Sb", "Sb", "Sb", "Sb", "Sb", "Sb", "Sb", "Sb", "Sb", "Sb", "Sb", "Sb", "Sb", "Sb", "Sb", "Sb"], "positions_A": [[-14.887, 2.905, 24.667], [-13.243, 4.372, 24.688], [-13.244, 5.186, 22.567], [-14.88, 6.678, 22.552], [-11.598, 2.906, 24.661], [-9.953, 4.376, 24.64], [-9.968, 5.192, 22.534], [-11.608, 6.679, 22.548], [-8.309, 2.906, 24.605], [-6.671, 4.383, 24.597], [-6.668, 5.2, 22.494], [-8.322, 6.676, 22.5], [-5.032, 2.907, 24.614], [-3.386, 4.374, 24.653], [-3.373, 5.191, 22.544], [-5.015, 6.677, 22.509], [-0.0, 0.149, 19.2], [-4.382, 0.142, 19.189], [-8.764, 0.141, 19.187], [-2.191, 2.847, 19.146], [-6.573, 2.854, 19.136], [-10.954, 2.849, 19.144], [-10.956, 2.495, 16.22], [-2.191, 2.495, 16.22], [-6.573, 2.495, 16.22], [0.0, 0.522, 16.233], [-4.382, 0.522, 16.233], [-8.764, 0.522, 16.233], [-8.764, 0.403, 13.12], [0.0, 0.403, 13.12], [-4.382, 0.403, 13.12], [-10.956, 3.016, 13.044], [-2.191, 3.016, 13.044], [-6.573, 3.016, 13.044], [-6.573, 2.898, 9.909], [-10.956, 2.898, 9.909], [-2.191, 2.898, 9.909], [-8.764, 0.925, 9.92], [0.0, 0.925, 9.92], [-4.382, 0.925, 9.92], [-4.382, 0.806, 7.023], [-8.764, 0.806, 7.023], [-13.147, 0.806, 7.023], [-6.573, 3.419, 6.969], [-10.956, 3.419, 6.969], [-2.191, 3.419, 6.969]]}}], "run_times": ["starting structure from the learned potential PET-MAD, 2 runs (40 to 46 atoms): 29 to 30 s each on 16 vCPUs (AMD EPYC).", "r²SCAN+rVV10 relaxation in our DFT code, 2 runs (40 to 46 atoms): 199 to 200 s each on 16 vCPUs (AMD EPYC).", "r²SCAN+rVV10 single point in our DFT code, 2 runs (40 to 46 atoms): 107 to 159 s each on 16 vCPUs (Intel Xeon).", "r²SCAN+rVV10 single points on the whole and its two parts in our DFT code (40 atoms): 70 s on 16 vCPUs (AMD EPYC).", "r²SCAN+rVV10 single points on the whole and its two parts in our DFT code (46 atoms): 245 s on 16 vCPUs (Intel Xeon)."]}